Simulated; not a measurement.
{"formula": "RaGa2Br6", "space_group": "R3", "property": "refractive index and optical absorption", "method": {"name": "r²SCAN+rVV10 by independent particles, moved to HSE06's gap, without excitons, local fields, phonons or spin–orbit coupling", "program": "dft", "known_error": "In our tests on 54 crystals with direct gaps over 1.2 eV, it missed the refractive index measured below the gap by 3% on average, while Abbe numbers were about a quarter too high, and absorption near the edge was often only half the measured."}, "notes": ["Local fields would lower the index and the absorption most for light polarised perpendicular to its layers. In our tests on four layered semiconductors, that index less the one within the layers was 0.2 to 0.6 too high, so a large birefringence may be half the real one, and a small one many times too small or of the wrong sign.", "The onsets rest on HSE06's gap, which is too narrow in such halides, and leave out excitons, which lower a real edge and so take back part of that error. In our tests on five, that gap lay from 1.5 eV under the measured edge of absorption to 0.3 above it.", "Coordinates of k are in the reciprocal axes of the conventional cell.", "The remaining notes are on the crystal's structure and ground state.", "Nearly all the compounds of Ra from which the hull is built are copies of like elements' compounds, so a missing competing phase is likelier than usual.", "The gap of a halide in r²SCAN+rVV10 is typically 25 to 35% too narrow, by our tests."], "structure": {"cell": {"a": 7.129, "c": 22.142}, "sites": [["Ra", "3a", 0, 0, 0], ["Ga", "3a", 0, 0, 0.2756], ["Ga", "3a", 0, 0, 0.3844], ["Br", "9b", 0.0059, 0.3755, 0.0917], ["Br", "9b", 0.0174, 0.655, 0.9012]], "relaxed_in": "r²SCAN+rVV10", "starting_structure": "a guess, made by putting other elements into another crystal's structure, with its cell estimated from like compounds, by learned potentials and a fit to DFT's volumes"}, "values": {"refractive_index_at_long_wavelengths": 1.86, "electronic_permittivity": 3.46, "refractive_index_at_589_nm": 1.91, "birefringence_at_long_wavelengths": 0.015, "birefringence_at_589_nm": 0.002, "abbe_number": 23, "onset_of_direct_absorption_at_1_per_μm_eV": 4.22, "onset_above_band_gap_eV": 0.01, "onset_of_direct_absorption_at_10_per_μm_eV": 4.43, "direct_absorption_at_589_nm_per_μm": 0, "efficiency_of_an_ideal_solar_cell_0.5_μm_thick_by_direct_absorption_percent": 0.0}, "ground_state": {"method": "r²SCAN+rVV10", "program": "dft", "energy_above_hull_meV_per_atom": 35, "magnetic_order": "none"}, "notes_on_the_results": {"notes": ["Every transition is moved up by 0.61 eV, which makes the least direct gap 4.21 eV, as in HSE06. That is also its band gap.", "The transition across r²SCAN+rVV10's least direct gap, at the zone-boundary point k = (0, 0, 1.5), is allowed: its Kane energy 2|p|²/m is 1.55 eV, as a mean over polarisations (0.00 across c and 4.7 along c).", "Some polarisation reaches 1 per μm at 4.21 eV, and at 5.05 eV all of them do, a spread of 0.84 eV. By axis, it is first reached at 5.05 eV across c and 4.21 eV along c. In between, the strongest absorption falls back to 0.50 per μm, at 5.03 eV.", "Up to 11 eV, the mean ε₂, smoothed by 0.1 eV, has 6 peaks, of which the lowest in energy and the most prominent are 2.4 at 4.6 eV, 2.4 at 5.4 eV, 5.2 at 7.2 eV and 4.6 at 8.2 eV."]}, "run_times": {"this_property": ["HSE06 single point with band energies (9 atoms, 16 k-points, bands at 4 k-points): 45 s on 16 vCPUs (Intel Xeon).", "r²SCAN+rVV10 single point with independent-particle optics, 2 runs (9 atoms, 4×4×4 k-mesh): 1.9 min (1 k-point for the optics, 31 empty bands) and 22 min (61 empty bands, k·p interpolation between the k-points) on 4 vCPUs (Intel Xeon).", "Together these used 1.8 vCPU-hours."]}}